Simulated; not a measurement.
{"formula": "K2BP2O8", "space_group": "I-42d", "property": "magnetic ground state among collinear orders", "method": {"name": "r²SCAN", "program": "dft", "known_error": "On oxides and halides that come out as metals without a U in our tests, it told rightly whether a magnet has a net moment or is an antiferromagnet in 25 of 44, and gave moments to 32 of 38 that have no magnetic order. Its competing phases and elements may have used any of our builds. Put on one zero, their energies agreed within 0.13 meV per atom in nine of ten, but about one magnetic run in fifty ended in another state."}, "notes": ["The moments are spins alone, and a site's is that within a sphere whose radius is about 0.4 of its atom's shortest bond.", "A label such as O2 counts that element's sites, in the structure's order.", "r²SCAN can give a metal moments that are too large, or that the real one lacks, and can choose the wrong order."], "caution": "Some of these results are doubtful; see the notes after them.", "values": {"magnetic_order": "ferromagnetic", "kind_of_order_is_decided_in_this_method": false, "net_moment_μB_per_formula_unit": 1.0, "magnetisation_T": 0.061, "site_moments_μB": {"O2": 0.17}, "spin_polarisation_at_fermi_level_percent": -100, "whole_band_gap_of_the_insulating_spin_eV": 6.77, "list_of_orders": [{"order": "parallel spins", "energy_meV_per_magnetic_atom": 0}, {"order": "spins opposed in all of the O2–O2 pairs at 3.60 Å, none at 3.84 Å and none at 6.03 Å", "energy_meV_per_magnetic_atom": 1.6}, {"order": "spins opposed in half of the O2–O2 pairs at 3.60 Å, half at 3.84 Å and half at 6.03 Å", "energy_meV_per_magnetic_atom": 1.8}, {"order": "spins opposed in 3/4 of the O2–O2 pairs at 3.60 Å, half at 3.84 Å and half at 6.03 Å", "energy_meV_per_magnetic_atom": 2.6}]}, "structure": {"cell": {"a": 7.225, "c": 14.622}, "sites": [["K", "8d", 0.3716, 0.25, 0.125], ["B", "4a", 0, 0, 0], ["P", "8d", 0.8654, 0.25, 0.125], ["O", "16e", 0.007, 0.168, 0.0549], ["O", "16e", 0.1041, 0.2442, 0.419]], "relaxed_in": "r²SCAN", "starting_structure": "a calculated one from the Alexandria database"}, "ground_state": {"method": "r²SCAN", "program": "dft", "energy_above_hull_meV_per_atom": 60}, "notes_on_the_results": {"notes": ["By their coarse meshes of k-points, the list's energies can be several meV off.", "The polarisation is averaged over about 0.1 eV, and is negative since it favours the minority spin.", "The magnetic order is undecided, since the lowest states are too close to rank with confidence. One of them has opposed spins and no net moment, and the values are for another.", "This is the lowest state found from 30 collinear starts. The list's distances and energies, per magnetic atom, are from rougher runs with fewer k-points, on the structure relaxed from parallel spins. With the full k-points, and relaxed only where that promised a gain, the best other state lies 1.6 meV per magnetic atom higher. The list leaves out further states, from +2.7 up. The atoms that count as magnetic here are half of the O.", "The ground state's Fermi level lies about 0.2 eV above a gap of about 0.4 eV, with 2 electrons between them for every 26 atoms, and less than 0.1 eV below a gap of about 6.0 eV, with 2 holes between them for every 26 atoms. It is a half-metal, with its gap in the majority spin. The crystal's carriers and moments are those of holes in its anions' p bands. A functional without exact exchange spreads such holes too far, and so can a hybrid on the same symmetric structure. A real crystal would probably trap them, on single anions or in bonds between two, and not be a magnetic metal."]}}